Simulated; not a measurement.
{"formula": "YAgTe2", "space_group": "R-3m", "property": "spin–orbit splittings at the band edges", "method": {"name": "r²SCAN with spin–orbit coupling", "program": "dft", "known_error": "In our tests on 11 semiconductors with no atom heavier than tellurium, r²SCAN's split-off energies were typically 5% under the measured ones (in Carrier and Wei, arXiv:cond-mat/0403409), while its gaps are usually too narrow, and its spin splittings have had only one test against measurement (Sakano et al., arXiv:1205.3005)."}, "notes": ["The bands, and so the gap, were made self-consistent with spin–orbit coupling, with no atom moved.", "The crystal has an inversion, which with time reversal keeps every level twofold, so no band's spins are split.", "Coordinates of k are in the reciprocal axes of the conventional cell.", "The remaining notes are on the crystal's structure and ground state.", "r²SCAN+rVV10 puts Cu's and Ag's filled d levels too high, so such a compound's gap is typically 0.6 to 1.1 eV too narrow, and can close.", "With spin–orbit coupling a gap in r²SCAN+rVV10 is usually too narrow, so it needn't be nearer the real one than the gap without."], "structure": {"cell": {"a": 4.444, "c": 25.756}, "sites": [["Ag", "3a", 0, 0, 0], ["Y", "3b", 0, 0, 0.5], ["Te", "6c", 0, 0, 0.1015]], "relaxed_in": "r²SCAN+rVV10", "starting_structure": "a calculated one from the Alexandria database"}, "values": {"r²SCAN_gap_without_the_coupling_eV": 1.27, "r²SCAN_gap_with_the_coupling_eV": 0.98, "valence_top_at": "zone-boundary point k = (0, 0, 1.5)", "conduction_bottom_at": "Γ", "valence_spin_splitting_meV": 0, "valence_spin_splitting_coefficient_α_eV_Å": 0, "conduction_spin_splitting_meV": 0, "conduction_spin_splitting_coefficient_α_eV_Å": 0}, "ground_state": {"method": "r²SCAN+rVV10", "program": "dft", "energy_above_hull_meV_per_atom": 155, "magnetic_order": "none"}, "notes_on_the_results": {"notes": ["Without the coupling, neither edge is a threefold level that lies clear of the other bands, so no split-off energy is given.", "The remaining notes are on the crystal's structure and ground state.", "Another structure of this formula, one from the Materials Project in space group P-42_1m, lies 153 meV per atom below the crystal."]}, "run_times": {"this_property": ["r²SCAN single point, 2 runs (4 atoms): 7 s (64 k-points) and 10 s (338 k-points) on 4 vCPUs (Intel Xeon).", "r²SCAN single point with band energies, 2 runs (4 atoms, 64 k-points): 5 s (bands at 13 k-points) and 10 s (bands at 59 k-points) on 4 vCPUs (Intel Xeon).", "r²SCAN+SOC single point with band energies (4 atoms, 64 k-points, with a search for the band edges over many further k-points): 6 s on 16 vCPUs (Intel Xeon).", "Together these used 3.7 vCPU-minutes."]}}